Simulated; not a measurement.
{"formula": "Ag8VS6", "space_group": "Pmn2_1", "property": "relaxed structure and formation energy", "method": {"name": "r²SCAN", "program": "dft", "known_error": "On magnetic metals in our tests, it missed measured formation enthalpies by 0.08 eV per atom and volumes by 2% on average. Its competing phases and elements may have used any of our builds. Put on one zero, their energies agreed within 0.13 meV per atom in nine of ten, but about one magnetic run in fifty ended in another state."}, "notes": ["A learned potential took the relaxation's first steps, and DFT finished it. No distortion of lower symmetry was looked for, except any that an order of spins or orbitals brings, so the crystal may be unstable against one.", "The hull is built from a list of measured and predicted phases of these elements, in the same method. Most of those were relaxed by a learned potential and then loosely by DFT, which in a few left the potential's cell as it was.", "In our tests the cohesive energies of 22 transition metals missed by 0.4 eV per atom on average, and a compound carries its elements' errors in proportion.", "A label such as Ag1 counts that element's sites, in the structure's order.", "The formation energy is relative to fcc Ag, bcc V and orthorhombic S₈.", "Our list of phases has no other structure of this formula, so none was compared.", "r²SCAN can give a metal moments that are too large, or that the real one lacks, and can choose the wrong order."], "caution": "Some of these results are doubtful; see the notes after them.", "structure": {"cell": {"a": 7.652, "b": 7.456, "c": 10.536}, "sites": [["Ag", "2a", 0, 0.1265, 0], ["Ag", "2a", 0, 0.1964, 0.4433], ["Ag", "4b", 0.1997, 0.0247, 0.2382], ["Ag", "4b", 0.2035, 0.6063, 0.8356], ["Ag", "4b", 0.2215, 0.6487, 0.1183], ["V", "2a", 0, 0.7636, 0.4901], ["S", "2a", 0, 0.3022, 0.2184], ["S", "2a", 0, 0.5275, 0.6219], ["S", "2a", 0, 0.7838, 0.981], ["S", "2a", 0, 0.9953, 0.6244], ["S", "4b", 0.2401, 0.7433, 0.3707]], "relaxed_in": "r²SCAN", "before_relaxation": {"source": "a calculated one from the Alexandria database", "space_group": "Pmn2_1", "cell": {"a": 7.683, "b": 7.526, "c": 10.623}, "sites": [["Ag", "2a", 0, 0.1236, 0], ["Ag", "2a", 0, 0.194, 0.4443], ["Ag", "4b", 0.2009, 0.022, 0.2395], ["Ag", "4b", 0.2032, 0.6058, 0.8353], ["Ag", "4b", 0.2229, 0.6511, 0.1213], ["V", "2a", 0, 0.7631, 0.4905], ["S", "2a", 0, 0.2979, 0.22], ["S", "2a", 0, 0.5295, 0.6218], ["S", "2a", 0, 0.7807, 0.9827], ["S", "2a", 0, 0.9934, 0.6244], ["S", "4b", 0.2408, 0.7428, 0.373]]}}, "values": {"formation_energy_eV_per_atom": -0.303, "energy_above_hull_meV_per_atom": 14, "cohesive_energy_eV_per_atom": 3.33, "band_gap_eV": 0.0, "states_at_fermi_level_per_eV_per_atom": 0.11, "unenhanced_sommerfeld_coefficient_mJ_per_K2_per_mol_of_atoms": 0.27, "density_g_per_cm3": 6.11, "volume_Å3_per_atom": 20.04, "magnetic_order": "ferromagnetic", "kind_of_order_is_decided_in_this_method": true, "net_moment_μB_per_formula_unit": 1.0, "dimensions_of_bonding": 3, "is_polar": true, "nearest_neighbours_Å": {"V–S": 2.23, "Ag–S": 2.43}, "neighbours": {"Ag1": "4 S (1 at 2.56, 2 at 2.60 and 1 at 2.65 Å) and 2 Ag at 3.03 Å [AgS₄ tetrahedron, angles 100 to 124°]", "Ag2": "3 S (1 at 2.43, 1 at 2.50 and 1 at 3.10 Å, the nearest two 160° apart), 6 Ag (2 at 2.93, 2 at 2.94 and 2 at 3.05 Å) and 1 V at 3.26 Å", "Ag3": "3 S (1 at 2.54, 1 at 2.58 and 1 at 2.60 Å) and 5 Ag at 2.94 to 3.08 Å", "Ag4": "4 S (1 at 2.55, 2 at 2.67 and 1 at 2.80 Å) and 5 Ag at 2.93 to 3.11 Å", "Ag5": "4 S (3 at 2.45 to 2.75 and 1 at 3.26 Å) and 4 Ag at 3.00 to 3.08 Å [1 more S at 3.40 Å]", "V": "4 S (3 at 2.23 and 1 at 2.24 Å) and 1 Ag at 3.26 Å [VS₄ tetrahedron, angles 102 to 114°]", "S1": "8 Ag (6 at 2.50 to 2.67 and 2 at 3.26 Å)", "S2": "1 V at 2.24 Å and 5 Ag (2 at 2.50, 2 at 2.80 and 1 at 3.10 Å)", "S3": "5 Ag (2 at 2.45, 2 at 2.55 and 1 at 2.56 Å)", "S4": "1 V at 2.23 Å and 3 Ag (1 at 2.43 and 2 at 2.60 Å)", "S5": "1 V at 2.23 Å and 4 Ag at 2.54 to 2.75 Å"}, "lowest_mixture_of_other_formulas": [{"formula": "Ag2S", "space_group": "Cmcm", "share_of_atoms": 0.667, "formation_energy_eV_per_atom": -0.125, "structure_is_from": "the Materials Project"}, {"formula": "Ag3VS4", "space_group": "Pmn2_1", "share_of_atoms": 0.237, "formation_energy_eV_per_atom": -0.497, "structure_is_from": "our own calculations"}, {"formula": "V5S8", "space_group": "C2/m", "share_of_atoms": 0.096, "formation_energy_eV_per_atom": -1.2, "structure_is_from": "the Materials Project"}], "energy_above_that_mixture_meV_per_atom": 14}, "notes_on_the_results": {"notes": ["The states at the Fermi level are averaged over about 0.1 eV. Its bands overlap so little that this average may be what gives it most of them, so they and the Sommerfeld coefficient are only rough.", "Through its 3 to 4 S, each Ag shares a face with 0 to 1 Ag, an edge with 0 to 1 Ag, and corners with 12 to 17 Ag (Ag–S–Ag 65 to 165°) and 2 V. Through its 4 S, V shares corners with 16 Ag.", "It has no gap, as the valence and conduction bands overlap, by at least 0.19 eV.", "Its bands, in r²SCAN, touch or overlap only slightly, and that functional can close a real gap."]}, "run_times": {"relaxation_and_ground_state": ["The learned potential PET-OMat, first guess at the structure, which DFT may not use (30 atoms): 10 s on 4 vCPUs (AMD EPYC).", "r²SCAN single point, 14 runs: from 26 s (30 atoms, 72 k-points, light settings) to 17 min (60 atoms, 96 k-points, spin-polarised) on 16 vCPUs (Intel Xeon), summing to 36 min.", "r²SCAN relaxation, 3 runs (spin-polarised): from 2.8 min (30 atoms, 72 k-points, 7 steps) to 6.1 min (60 atoms, 3×3×3 k-mesh, 5 steps) on 16 vCPUs (Intel Xeon), summing to 12 min.", "r²SCAN single point with band energies, 5 runs (30 atoms, 192 k-points, spin-polarised): from 84 s (bands at 41 k-points) to 5.4 min (bands at 102 k-points) on 16 vCPUs, summing to 13 min.", "Together these used 16 vCPU-hours."]}}